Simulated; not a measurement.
{"formula": "Np2AsH2Se", "space_group": "P-3m1", "property": "magnetic ground state among collinear orders", "method": {"name": "r²SCAN", "program": "dft", "known_error": "On compounds of Ce, Yb and the actinides in our tests, it told rightly whether a magnet has a net moment or is an antiferromagnet in 29 of 41, and gave moments to 30 of 43 that have no magnetic order."}, "notes": ["The moments are spins alone, and a site's is that within a sphere whose radius is about 0.4 of its atom's shortest bond.", "The values with spin–orbit coupling rest on a further run, with no atom moved and the spins started along c. All the others leave it out. A small change in an actinide's spin doesn't show that the coupling matters little.", "The polarisation is averaged over about 0.1 eV.", "A partly filled 5f shell has several states in r²SCAN, and a calculation can end in one that is up to 0.1 eV per atom above the lowest, with another gap and another ranking of the magnetic orders. In our tests, r²SCAN's volumes for metals with moments on uranium, plutonium or americium ran from 6% too small to 15% too large.", "The moments on neptunium are the spins alone, without the orbital moment, which opposes the spin and is usually as large or larger. The real moments on neptunium, and their order, may be quite different, and in many such metals they vanish.", "r²SCAN can give a metal moments that are too large, or that the real one lacks, and can choose the wrong order."], "caution": "Some of these results are doubtful; see the notes after them.", "values": {"magnetic_order": "ferromagnetic", "kind_of_order_is_decided_in_this_method": false, "net_moment_μB_per_formula_unit": 7.0, "magnetisation_T": 0.78, "site_moments_μB": {"Np": 3.05, "As": -0.22, "Se": -0.07}, "spin_polarisation_at_fermi_level_percent": 100, "whole_band_gap_of_the_insulating_spin_eV": 1.79, "with_spin_orbit": {"sizes_of_spin_moments_μB": {"Np": 2.89, "As": 0.19}, "net_spin_moment_μB_per_formula_unit": 6.74}, "without_it_on_the_same_k_points": {"sizes_of_spin_moments_μB": {"Np": 3.05, "As": 0.22}, "net_spin_moment_μB_per_formula_unit": 7.0}, "list_of_orders_from_another_structure_or_filling": [{"order": "spins opposed in 2/3 of the Np–Np pairs at 3.92 Å, half at 4.36 Å, half at 4.59 Å and half at 6.04 Å", "energy_meV_per_magnetic_atom": -4.4}, {"order": "parallel spins", "energy_meV_per_magnetic_atom": 0}, {"order": "spins opposed in 2/3 of the Np–Np pairs at 3.92 Å, 1/3 at 4.36 Å, 2/3 at 4.59 Å and none at 6.04 Å", "energy_meV_per_magnetic_atom": 3.7}, {"order": "spins opposed in 2/3 of the Np–Np pairs at 3.92 Å, 1/3 at 4.36 Å, 1/3 at 4.59 Å and all at 6.04 Å", "energy_meV_per_magnetic_atom": 11.0}]}, "structure": {"cell": {"a": 3.923, "c": 7.831}, "sites": [["Np", "2d", "1/3", "2/3", 0.2445], ["As", "1a", 0, 0, 0], ["H", "2d", "1/3", "2/3", 0.7462], ["Se", "1b", 0, 0, 0.5]], "relaxed_in": "r²SCAN", "starting_structure": "a calculated one from the Alexandria database"}, "ground_state": {"method": "r²SCAN", "program": "dft", "energy_above_hull_meV_per_atom": 0}, "notes_on_the_results": {"notes": ["By their coarse meshes of k-points, the list's energies can be several meV off.", "The runs in the list of orders had another structure, spin state or filling of the orbitals than the ground state, so their energies don't measure the coupling of its spins.", "The magnetic order is undecided, since an order that lay near or below parallel spins in rougher runs has no final run on this structure. The values are for the lowest that has one. The pairs that Se bridges at over 140° are Np–Se–Np at 6.04 Å (180°).", "This is the lowest state found from 11 collinear starts. The list's distances and energies, per Np, are from rougher runs with fewer k-points, on the structure to which parallel spins first relaxed. With the two compared states relaxed and with the full k-points, the best other state of short period (spins opposed in 2/3 of the pairs at 3.92 Å, 1/3 at 4.36 Å, 2/3 at 4.59 Å and none at 6.04 Å) lies 65 meV per Np higher. An order that turns over less often, as with two layers up and two down, or unevenly, as with one spin in four, lies closer to parallel spins, at +56 meV per Np with the full k-points, but isn't counted as the best other state. At least one more order whose period is longer than the shortest in its direction lies closer too, and isn't counted either. The list leaves out further states, from +13.1 up.", "Parallel spins gain 58 meV per Np by a distortion that changes the crystal's symmetry, to which an opposed order led. Much of that gain may come from another filling of the f orbitals, and not from the atoms' moves.", "Another order, which lay 3.7 meV per Np above parallel spins in the rougher runs, has no final run on this state's structure. So their lead may be smaller.", "It is a half-metal, with its gap in the minority spin. DFT can miss strong correlation in the 5f bands of neptunium, so the real states at the Fermi level may be quite different."]}}